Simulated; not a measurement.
{"formula": "MgHg2Br6", "space_group": "C2/m", "property": "orbital make-up of the electronic states", "method": {"name": "r²SCAN+rVV10, with Löwdin's projections of the states", "program": "our DFT code", "known_error": "In our tests on 61 crystals, our DFT code and VASP agreed within 0.05 eV on a centre and 1 point on a share nine times in ten, but another choice of orbitals often changes a share by 10 to 60% of itself, and typically moves a centre by 0.1 eV, or by 0.3 for an early metal's d and 0.7 for a metal's p."}, "notes": ["Our DFT code projects the states on free atoms' orbitals, made orthogonal by Löwdin's method, and our own script averages over energy, so counts and shares are approximate.", "A shell's centre is the mean energy of the middle 80% of its filled states, over all its element's atoms, and its marks are the means around their 10% and 90% points. Its count includes its share of the bonds, so a formally empty shell has one too.", "Energies are from the valence-band top, and states are counted down to −17 eV. A shell may have gaps between its marks, so its centre is a mean and needn't be a level. Weight in a distant band can pull a mark far out, and the centre too.", "The shares of the highest filled and the lowest empty state are means over any states that are degenerate with them. Those within 0.3 eV can differ, since a flatter band nearby can outweigh that state.", "These states are calculated without spin–orbit coupling, which would split Br 4p and Hg 5d.", "The remaining notes are on the crystal's structure and ground state.", "The gap of a halide in r²SCAN+rVV10 is typically 25 to 35% too narrow, by our tests."], "caution": "Some of these results are doubtful; see the notes after them.", "values": {"filled_shells": {"Hg 5d": {"electrons_per_atom": 9.9, "centre_eV": -5.81, "lower_mark_eV": -6.4, "upper_mark_eV": -4.6}, "Br 4p": {"electrons_per_atom": 5.6, "centre_eV": -1.7, "lower_mark_eV": -3.9, "upper_mark_eV": -0.5}}, "shares_within_0.3_eV_of_the_valence_band_top_percent": {"Br 4p": 90, "Hg 5d": 8, "the rest": 3}, "shares_within_0.3_eV_of_the_conduction_band_bottom_percent": {"Br 4p": 39, "Hg 5d": 3, "the rest": 59}, "shares_of_the_highest_filled_state_percent": {"Br 4p": 90, "Hg 5d": 8, "the rest": 2}, "shares_of_the_lowest_empty_state_percent": {"Br 4p": 36, "Hg 5d": 3, "the rest": 61}}, "structure": {"cell": {"a": 6.688, "b": 12.462, "c": 6.689, "beta": 103.31}, "sites": [["Mg", "2a", 0, 0, 0], ["Hg", "4h", 0, 0.15, 0.5], ["Br", "4i", 0.2678, 0, 0.7783], ["Br", "8j", 0.2226, 0.1595, 0.2415]], "relaxed_in": "r²SCAN+rVV10", "starting_structure": "a calculated one from the Alexandria database"}, "ground_state": {"method": "r²SCAN+rVV10", "program": "our DFT code", "energy_above_hull_meV_per_atom": 45, "magnetic_order": "none"}, "notes_on_the_results": {"notes": ["The rest of the states lies in shells that aren't named, such as most elements' outer s, or in no orbital, as between the atoms. At the conduction-band bottom it is so large that the named shells are a poor description. Most metals' empty p shells aren't projected on, so their neighbours' counts and shares take in part of that weight.", "The remaining notes are on the crystal's structure and ground state.", "The crystal's relaxation began in space group C2/c with 18 atoms in the primitive cell, and ended within 0.03 Å of the higher symmetry of space group C2/m."]}, "run_times": {"this_property": ["Our DFT code, r²SCAN+rVV10 single point with density of states (9 atoms, 100 k-points, 900-point k-mesh for the density of states): 30 s on 16 vCPUs (Intel Xeon)."]}}